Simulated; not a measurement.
{"formula": "AgNiCl2F3", "space_group": "C2/c", "property": "refractive index and optical absorption", "method": {"name": "r²SCAN+U by independent particles, moved to HSE06's gap, without excitons, local fields, phonons or spin–orbit coupling", "program": "dft", "known_error": "We have no test on magnets, and in our tests on 54 other crystals with direct gaps over 1.2 eV, it missed the refractive index measured below the gap by 3% on average."}, "notes": ["HSE06 can hold up moments and open a false gap in a compound that is really a metal, as many with one d electron or a mixed valence are.", "The onsets share the error of HSE06's gap. In our tests on 44 magnetic insulators of 3d metals, HSE06 missed the measured gap, mostly an edge of absorption, by 0.7 eV on average, and was usually too wide.", "The remaining notes are on the crystal's structure and ground state.", "In our tests on five chlorides and bromides, the gap in r²SCAN with a U was up to 1.5 eV too narrow. We have tested no fluoride, whose gap may be several eV too narrow.", "r²SCAN+U can choose the wrong magnetic order, or give one to a crystal that really has none."], "caution": "Some of these results are doubtful; see the notes after them.", "values": {"refractive_index_at_long_wavelengths": 2.4, "electronic_permittivity": 5.77, "refractive_index_at_589_nm": 2.77, "refractive_index_at_589_nm_by_polarisation": {"at 40° from c": 1.87, "along b": 3.04, "at 27° from a": 3.21}, "birefringence_at_long_wavelengths": 1.0, "birefringence_at_589_nm": 1.337, "abbe_number": null, "onset_of_direct_absorption_at_1_per_μm_eV": 1.64, "onset_above_band_gap_eV": 0.18, "onset_of_direct_absorption_at_10_per_μm_eV": 1.79, "direct_absorption_at_589_nm_per_μm": 21, "efficiency_of_an_ideal_solar_cell_0.5_μm_thick_by_direct_absorption_percent": 26.2}, "structure": {"cell": {"a": 8.414, "b": 7.554, "c": 7.619, "beta": 103.27}, "sites": [["Ag", "4a", 0, 0, 0], ["Ni", "4b", 0, 0.5, 0], ["Cl", "8f", 0.2135, 0.0676, 0.3656], ["F", "4e", 0, 0.4463, 0.25], ["F", "8f", 0.0457, 0.2505, 0.9548]], "relaxed_in": "r²SCAN+U (U = 2.4 eV on Ni)", "starting_structure": "a calculated one, made by putting other elements into a structure from the Materials Project or the Crystallography Open Database and relaxing it with the learned potential PET-OMat"}, "ground_state": {"method": "r²SCAN+U", "program": "dft", "energy_above_hull_meV_per_atom": 153, "magnetic_order": "antiferromagnetic"}, "notes_on_the_results": {"notes": ["Every transition is moved up by 0.87 eV, which makes the least direct gap 1.55 eV, as in HSE06. The band gap in HSE06 is 1.47 eV, and without phonons nothing is absorbed between the two.", "The transition across r²SCAN+U's least direct gap is forbidden or nearly so: its Kane energy 2|p|²/m is under 0.01 eV. No transition at that point up to 3.0 eV higher has a mean Kane energy of 1 eV.", "The polarisations' onsets lie close together: their spread, from where one reaches 1 per μm to where all do, is 0.05 eV.", "Up to 9 eV, the mean ε₂, smoothed by 0.1 eV, has peaks of 6.0 at 2.0 eV, 7.3 at 3.2 eV and 2.2 at 5.8 eV.", "Light of 589 nm lies above the direct gap, so the index there is the real part of a complex one, which we haven't tested and which can change fast with the wavelength. The mean index doesn't rise from 656 nm to 486, where it is 3.18 and 2.30, so it has no Abbe number.", "Sunlight (AM1.5G) offers 30.2 mA/cm² above the band gap of 1.47 eV, of which a film 500 nm thick on a mirror, with no reflection at its front, absorbs 24.5 by direct transitions. With only the radiative loss of a perfect absorber with that gap, a film's efficiency would be 26.2%. That is as uncertain as the absorption near the edge.", "The shift exceeds the gap that it corrects, so the strength of the absorption near the edge is uncertain. Where that absorption is strong, the index is uncertain too, even at long wavelengths. In a magnet one shift for all transitions is crude, and those within an ion's own shell, which colour many such crystals, are missing."]}, "run_times": {"this_property": ["HSE06 single point with band energies (28 atoms, 3×3×3 k-mesh, bands at 8 k-points, spin-polarised): 78 s on 32 vCPUs (Intel Xeon).", "r²SCAN+U single point with independent-particle optics (28 atoms, 96 k-points, 48-point k-mesh for the optics, 259 bands, k·p interpolation between the k-points, spin-polarised): 3.1 min on 16 vCPUs (Intel Xeon).", "r²SCAN+U single point with independent-particle optics (28 atoms, 96 k-points, 1 k-point for the optics, 58 empty bands, spin-polarised): 95 s on 16 vCPUs (Intel Xeon).", "Together these used 1.9 vCPU-hours."]}}